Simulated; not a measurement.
{"formula": "Ti4Mo3Cu", "space_group": "Pmmm", "property": "relaxed structure and formation energy", "method": {"name": "r²SCAN", "program": "dft", "known_error": "On alloys and other crystals with few anions or none in our tests, it missed measured formation enthalpies by 0.05 eV per atom and volumes by 1.5% on average. Its competing phases and elements may have used any of our builds. Put on one zero, their energies agreed within 0.13 meV per atom in nine of ten, but about one magnetic run in fifty ended in another state."}, "notes": ["A learned potential took the relaxation's first steps, and DFT finished it. No distortion of lower symmetry was looked for, except any that an order of spins or orbitals brings, so the crystal may be unstable against one.", "The hull is built from a list of measured and predicted phases of these elements, in the same method. Most of those were relaxed by a learned potential and then loosely by DFT, which in a few left the potential's cell as it was.", "In our tests the cohesive energies of 22 transition metals missed by 0.4 eV per atom on average, and a compound carries its elements' errors in proportion.", "The states at the Fermi level are averaged over about 0.1 eV.", "A label such as Ti1 counts that element's sites, in the structure's order.", "The formation energy is relative to ω-Ti (lower in r²SCAN than its usual form), bcc Mo and fcc Cu.", "Our list of phases has no other structure of this formula, so none was compared."], "values": {"formation_energy_eV_per_atom": -0.071, "energy_above_hull_meV_per_atom": 58, "cohesive_energy_eV_per_atom": 5.01, "band_gap_eV": 0.0, "states_at_fermi_level_per_eV_per_atom": 0.99, "unenhanced_sommerfeld_coefficient_mJ_per_K2_per_mol_of_atoms": 2.33, "density_g_per_cm3": 7.34, "volume_Å3_per_atom": 15.35, "magnetic_order": "none", "dimensions_of_bonding": 3, "is_polar": false, "nearest_neighbours_Å": {"Ti–Mo": 2.63, "Ti–Cu": 2.69}, "neighbours": {"Ti1": "8 Mo (4 at 2.72 and 4 at 2.75 Å) and 6 Ti (4 at 3.10 and 2 at 3.17 Å)", "Ti2": "4 Mo at 2.63 Å, 4 Cu at 2.75 Å and 6 Ti (4 at 3.13 and 2 at 3.17 Å)", "Ti3": "6 Mo (2 at 2.65 and 4 at 2.75 Å), 2 Cu at 2.69 Å and 6 Ti (2 at 3.10, 2 at 3.13 and 2 at 3.17 Å)", "Mo1": "8 Ti (4 at 2.65 and 4 at 2.75 Å) and 6 Mo (4 at 3.15 and 2 at 3.17 Å)", "Mo2": "8 Ti (2 at 2.63, 2 at 2.72 and 4 at 2.75 Å), 2 Cu at 3.07 Å and 4 Mo (2 at 3.15 and 2 at 3.17 Å)", "Cu": "8 Ti (4 at 2.69 and 4 at 2.75 Å), 4 Mo at 3.07 Å and 2 Cu at 3.17 Å"}, "lowest_mixture_of_other_formulas": [{"formula": "TiMo2", "space_group": "I4/mmm", "share_of_atoms": 0.469, "formation_energy_eV_per_atom": -0.147, "structure_is_from": "OQMD"}, {"formula": "Ti2Cu", "space_group": "I4/mmm", "share_of_atoms": 0.375, "formation_energy_eV_per_atom": -0.117, "structure_is_from": "the Materials Project"}, {"formula": "Ti3Mo2", "space_group": "R-3m", "share_of_atoms": 0.156, "formation_energy_eV_per_atom": -0.101, "structure_is_by_analogy": true}], "energy_above_that_mixture_meV_per_atom": 58}, "structure": {"cell": {"a": 3.172, "b": 4.502, "c": 8.601}, "sites": [["Ti", "1a", 0, 0, 0], ["Ti", "1c", 0, 0, 0.5], ["Ti", "2r", 0, 0.5, 0.2472], ["Mo", "1f", 0.5, 0.5, 0], ["Mo", "2s", 0.5, 0, 0.2567], ["Cu", "1h", 0.5, 0.5, 0.5]], "relaxed_in": "r²SCAN", "before_relaxation": {"source": "a calculated one from the Alexandria database", "space_group": "Pmmm", "cell": {"a": 3.19, "b": 4.508, "c": 8.671}, "sites": [["Ti", "1a", 0, 0, 0], ["Ti", "1c", 0, 0, 0.5], ["Ti", "2r", 0, 0.5, 0.2474], ["Mo", "1f", 0.5, 0.5, 0], ["Mo", "2s", 0.5, 0, 0.2562], ["Cu", "1h", 0.5, 0.5, 0.5]]}}, "notes_on_the_results": {"notes": ["No lower state came from starting with parallel or opposed spins."]}, "run_times": {"relaxation_and_ground_state": ["The learned potential PET-MAD, first guess at the structure, which DFT may not use (8 atoms): 12 s on 4 vCPUs (AMD EPYC).", "r²SCAN single point, 22 runs: from 7 s (8 atoms, 252 k-points, light settings) to 45 s (16 atoms, 120 k-points, spin-polarised, light settings) on 4 vCPUs (AMD EPYC), summing to 6.9 min.", "r²SCAN single point (16 atoms, 144 k-points, spin-polarised, light settings): 16 s on 16 vCPUs (AMD EPYC).", "r²SCAN relaxation (8 atoms, 288 k-points, 6 steps): 9 s on 16 vCPUs (AMD EPYC).", "r²SCAN single point with band energies (8 atoms, 378 k-points, bands at 318 k-points): 10 s on 16 vCPUs (AMD EPYC).", "Together these used 38 vCPU-minutes."]}}